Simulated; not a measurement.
{"formula": "TlPbI2Cl", "space_group": "Cmcm", "property": "band gap", "method": {"name": "HSE06, without phonons or spin–orbit coupling, but for the values that name the coupling", "program": "dft", "known_error": "In our tests on 56 compounds of Tl, Pb or Bi, HSE06 without spin–orbit coupling missed the measured gap by 0.5 eV on average, and was usually too wide."}, "notes": ["The change that spin–orbit coupling makes to the gap is from HSE06 made self-consistent with it.", "If this is a halide perovskite, its gap with the coupling is far too narrow: in our tests by 0.5 eV with germanium, and in static cubic cells by 1.1 to 2.1 with tin and 1.5 with lead.", "Coordinates of k are in the reciprocal axes of the conventional cell."], "values": {"band_gap_eV": 3.11, "gap_type": "indirect", "valence_top_at": "zone-boundary point k = (0, 1, 0)", "conduction_bottom_at": "zone-boundary point k = (0.5, 0.5, 0)", "least_direct_gap_eV": 3.21, "least_direct_gap_at": "zone-boundary point k = (0, 1, 0)", "band_gap_with_spin_orbit_eV": 2.25, "gap_type_with_spin_orbit": "direct, or nearly so", "least_direct_gap_with_spin_orbit_eV": 2.25}, "structure": {"cell": {"a": 4.591, "b": 14.949, "c": 10.789}, "sites": [["Tl", "4c", 0, 0.2779, 0.25], ["Pb", "4a", 0, 0, 0], ["I", "8f", 0, 0.3561, 0.5609], ["Cl", "4c", 0, 0.9268, 0.25]], "relaxed_in": "r²SCAN+rVV10", "starting_structure": "a calculated one from the Alexandria database"}, "ground_state": {"method": "r²SCAN+rVV10", "program": "dft", "energy_above_hull_meV_per_atom": 16, "band_gap_eV": 2.7, "band_gap_with_spin_orbit_eV": 1.89, "magnetic_order": "none"}, "run_times": {"this_property": ["HSE06 single point with band energies, 2 runs (10 atoms): 14 s (12 k-points, bands at 1 k-point) and 36 s (45 k-points, bands at 8 k-points) on 16 vCPUs (Intel Xeon).", "HSE06+SOC single point with band energies (10 atoms, 12 k-points, bands at 1 k-point): 94 s on 16 vCPUs (Intel Xeon).", "Together these used 38 vCPU-minutes."]}}